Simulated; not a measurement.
{"material": "amorphous Er₀.₅Sc₀.₅O₀.₉₁N₀.₃₉ on GaAs", "family": "amorphous insulators on silicon, germanium and other cubic channels", "design": {"channel": "GaAs", "host": "Sc", "guest": "Er", "share": 0.5, "nitrogen": 0.3}, "what": "one cell of amorphous Er₀.₅Sc₀.₅O₀.₉₁N₀.₃₉", "formula": "Er23Sc23N18O42", "method": "Quenched from the melt with the learned potential PET-MAD, which also gave the vibrations, and relaxed with its cell in r²SCAN (our DFT code). The gap with vibrations is from one snapshot, so its difference from the gap at rest is noisy. A gap is at Γ. It passes over one filled level for every 20 anions, and up to as many empty ones that are spread over fewer than ten atoms. The optical permittivity is from r²SCAN in VASP.", "check_against_measurements": {"summary": "This method failed its check, against internal photoemission from one group on 12 channels and photoemission from seven groups on silicon. Between channels, a change in the insulator's conduction edge over the channel's valence edge was 0.68 eV off (root mean square), where 0.5 was allowed and predicting no change gives 0.70. A change of insulator was 0.69 eV off for electrons, against 0.64, and 0.87 for holes, against 0.92. Without silica, both were about twice as far off as predicting no change. Against internal photoemission, the conduction edges of insulators other than silica lay 0.5 eV too low on silicon, on average, and 0.5 eV too high on germanium. Barriers for holes were 0.7 eV too high on average, and Al₂O₃'s and HfO₂'s on silicon 0.9 to 2.3 eV too high. Nine of the alloy channels weren't compared, SiGe among them. The channel's gap, which the barrier for electrons subtracts, is unchecked, as are the density, the permittivity and the bonds.", "properties": {}}, "known_limit": "Where our DFT code holds a lanthanide's 4f shell in the core, it uses pslibrary's PAW files with an added f projector. That projector was set by agreement with VASP, so a repeat in VASP isn't wholly independent.", "caveats": ["The learned potential treated Er as Y. DFT has Er with its 4f shell in the core, so the edges leave out any 4f levels.", "By our own rule, a cell is partly crystallised if its cations' strongest Bragg peak is over half a perfect crystal's. Glassy ones have 0.15 to 0.4 of it, and some lie between.", "The hybrid's gaps of these glasses can miss those of real films by about 2 eV either way. Silica's is 9.9 eV against a measured 8.9 (Afanas'ev and Stesmans, 2000)."], "quench_ps": 13.8, "partly_crystallised": false, "density_g_cm3": 6.501, "optical_permittivity_zz": 4.88, "gap_ev": {"r2scan": 2.847, "hse06": 3.623, "dielectric_dependent_pbe0": 4.011, "dielectric_dependent_pbe0_with_vibrations": 3.804}, "cations": {"Er": {"anions_around": 6.043, "median_bond_angstrom": 2.282}, "Sc": {"anions_around": 5.348, "median_bond_angstrom": 2.122}}, "largest_force_left_ev_angstrom": 0.044, "structure_from_learned_potential": {"lattice_angstrom": [[11.578, 0.0, 0.0], [0.0, 11.578, 0.0], [0.0, 0.0, 11.578]], "sites_fractional": [["Er", 0.6515, 0.1385, 0.4933], ["O", 0.3629, 0.2364, 0.939], ["O", 0.1686, 0.9315, 0.15], ["Er", 0.1896, 0.0293, 0.7628], ["Sc", 0.2808, 0.3349, 0.2883], ["O", 0.7112, 0.4272, 0.0688], ["N", 0.1406, 0.1708, 0.6237], ["Sc", 0.4919, 0.6375, 0.2209], ["O", 0.328, 0.5612, 0.6127], ["O", 0.7599, 0.0368, 0.3407], ["O", 0.6306, 0.6829, 0.0767], ["O", 0.3256, 0.3493, 0.7234], ["O", 0.831, 0.2255, 0.4915], ["N", 0.8736, 0.6165, 0.2736], ["Sc", 0.8296, 0.9782, 0.1757], ["Er", 0.3101, 0.0932, 0.5087], ["Sc", 0.1176, 0.8422, 0.5077], ["O", 0.9145, 0.8622, 0.0638], ["Er", 0.7999, 0.4877, 0.8841], ["Er", 0.4899, 0.4503, 0.4474], ["O", 0.9668, 0.9422, 0.5573], ["Er", 0.577, 0.9514, 0.722], ["Er", 0.9722, 0.2642, 0.8149], ["Sc", 0.2342, 0.5984, 0.4493], ["Sc", 0.8332, 0.913, 0.4426], ["O", 0.8744, 0.4944, 0.4844], ["O", 0.2442, 0.9356, 0.9259], ["Sc", 0.0595, 0.7498, 0.7496], ["N", 0.7275, 0.8547, 0.7905], ["O", 0.1426, 0.4235, 0.2034], ["N", 0.3844, 0.6167, 0.0773], ["O", 0.238, 0.4436, 0.9449], ["Er", 0.9947, 0.5166, 0.6356], ["Er", 0.4886, 0.1563, 0.2661], ["N", 0.515, 0.8066, 0.6161], ["Sc", 0.2337, 0.5747, 0.1857], ["O", 0.8707, 0.6117, 0.0199], ["N", 0.3511, 0.535, 0.3295], ["N", 0.6247, 0.5337, 0.2866], ["Sc", 0.7541, 0.5773, 0.1493], ["Er", 0.9952, 0.7403, 0.1926], ["O", 0.7018, 0.939, 0.0615], ["Er", 0.3422, 0.7477, 0.6549], ["Er", 0.9927, 0.481, 0.3334], ["Sc", 0.7255, 0.1685, 0.768], ["Sc", 0.9819, 0.1277, 0.5572], ["O", 0.6727, 0.6147, 0.8457], ["Er", 0.287, 0.0895, 0.0469], ["N", 0.9504, 0.6208, 0.7949], ["O", 0.012, 0.1384, 0.389], ["Sc", 0.8563, 0.9412, 0.7098], ["Er", 0.8146, 0.2656, 0.0715], ["Er", 0.7442, 0.3832, 0.5744], ["O", 0.3773, 0.0733, 0.6943], ["Er", 0.0433, 0.9792, 0.9951], ["O", 0.5888, 0.1012, 0.8592], ["N", 0.1203, 0.1576, 0.9165], ["O", 0.7299, 0.7716, 0.461], ["O", 0.1931, 0.8728, 0.6611], ["O", 0.0086, 0.9109, 0.8157], ["N", 0.7164, 0.9869, 0.5882], ["O", 0.9415, 0.8948, 0.3014], ["N", 0.1471, 0.6788, 0.305], ["N", 0.9482, 0.1112, 0.1399], ["N", 0.3286, 0.276, 0.4527], ["O", 0.4628, 0.793, 0.2933], ["N", 0.4342, 0.3315, 0.1867], ["O", 0.2829, 0.7694, 0.4752], ["O", 0.0654, 0.6939, 0.5804], ["Sc", 0.0964, 0.0495, 0.2661], ["N", 0.6208, 0.2459, 0.6546], ["Sc", 0.3887, 0.3938, 0.0246], ["Sc", 0.7471, 0.6019, 0.4079], ["Sc", 0.6097, 0.3682, 0.2124], ["O", 0.4174, 0.6868, 0.8333], ["Sc", 0.0673, 0.2743, 0.1225], ["Sc", 0.5999, 0.0685, 0.0352], ["O", 0.4867, 0.0433, 0.4277], ["O", 0.7904, 0.2663, 0.889], ["O", 0.917, 0.3321, 0.234], ["O", 0.8904, 0.1175, 0.7216], ["O", 0.6, 0.2953, 0.3798], ["O", 0.1961, 0.6577, 0.818], ["O", 0.4721, 0.4564, 0.8868], ["Er", 0.4647, 0.229, 0.7667], ["Er", 0.2799, 0.7485, 0.9647], ["O", 0.133, 0.6706, 0.0593], ["N", 0.2021, 0.185, 0.198], ["Sc", 0.2154, 0.2982, 0.8548], ["N", 0.6353, 0.5391, 0.5465], ["Er", 0.6624, 0.6905, 0.668], ["O", 0.1226, 0.4564, 0.4865], ["Er", 0.2778, 0.8313, 0.2916], ["Er", 0.5577, 0.8601, 0.4416], ["Sc", 0.2141, 0.336, 0.5822], ["Er", 0.0608, 0.546, 0.9358], ["N", 0.6607, 0.1877, 0.1558], ["O", 0.9784, 0.3706, 0.982], ["O", 0.4519, 0.0433, 0.1204], ["O", 0.8598, 0.3989, 0.7182], ["Er", 0.7686, 0.7796, 0.9613], ["Sc", 0.8664, 0.1907, 0.3239], ["O", 0.1017, 0.397, 0.7499], ["Sc", 0.5269, 0.6135, 0.9473], ["Sc", 0.33, 0.5199, 0.7867], ["O", 0.1988, 0.9718, 0.3972]]}, "structure_after_r2scan": {"lattice_angstrom": [[11.471, -0.038, 0.098], [-0.038, 11.227, 0.246], [0.098, 0.246, 11.52]], "sites_fractional": [["Er", 0.658, 0.1153, 0.4987], ["O", 0.3519, 0.2405, 0.9423], ["O", 0.1538, 0.9456, 0.1383], ["Er", 0.1862, 0.0251, 0.774], ["Sc", 0.2705, 0.349, 0.2938], ["O", 0.7108, 0.4232, 0.057], ["N", 0.1411, 0.1677, 0.6278], ["Sc", 0.5011, 0.6282, 0.2098], ["O", 0.3231, 0.5711, 0.6112], ["O", 0.7723, 0.0255, 0.3518], ["O", 0.6323, 0.6692, 0.0744], ["O", 0.3294, 0.3466, 0.7181], ["O", 0.8259, 0.2182, 0.4917], ["N", 0.881, 0.6222, 0.2706], ["Sc", 0.7964, 0.9986, 0.1782], ["Er", 0.3045, 0.0694, 0.5321], ["Sc", 0.1116, 0.8475, 0.4637], ["O", 0.8956, 0.8731, 0.0836], ["Er", 0.8019, 0.5011, 0.8755], ["Er", 0.4982, 0.4306, 0.4304], ["O", 0.9725, 0.9235, 0.5696], ["Er", 0.5691, 0.952, 0.7248], ["Er", 0.968, 0.2679, 0.8054], ["Sc", 0.2484, 0.6107, 0.4469], ["Sc", 0.832, 0.8905, 0.4575], ["O", 0.8753, 0.4802, 0.4831], ["O", 0.2714, 0.9415, 0.9245], ["Sc", 0.0619, 0.768, 0.7193], ["N", 0.7282, 0.9306, 0.8361], ["O", 0.138, 0.4405, 0.1976], ["N", 0.3836, 0.6158, 0.0714], ["O", 0.2283, 0.4548, 0.9344], ["Er", 0.0002, 0.5217, 0.6226], ["Er", 0.4451, 0.1577, 0.3019], ["N", 0.5191, 0.7972, 0.6332], ["Sc", 0.2359, 0.5933, 0.1861], ["O", 0.871, 0.6202, 0.005], ["N", 0.3518, 0.5284, 0.3249], ["N", 0.6302, 0.5113, 0.2837], ["Sc", 0.7651, 0.5662, 0.145], ["Er", 0.0074, 0.7602, 0.202], ["O", 0.6697, 0.9203, 0.0924], ["Er", 0.3361, 0.7587, 0.65], ["Er", 0.9921, 0.4763, 0.3306], ["Sc", 0.7197, 0.1323, 0.8078], ["Sc", 0.9848, 0.1196, 0.5585], ["O", 0.6744, 0.6341, 0.8352], ["Er", 0.2797, 0.0912, 0.049], ["N", 0.9456, 0.6399, 0.77], ["O", 0.0165, 0.1526, 0.39], ["Sc", 0.8582, 0.9393, 0.7205], ["Er", 0.8204, 0.2676, 0.0645], ["Er", 0.7453, 0.3617, 0.59], ["O", 0.3852, 0.0654, 0.7061], ["Er", 0.026, 0.9913, 0.0041], ["O", 0.5608, 0.1017, 0.8928], ["N", 0.1115, 0.1618, 0.9197], ["O", 0.7173, 0.7491, 0.4608], ["O", 0.2041, 0.9018, 0.6316], ["O", 0.0245, 0.9145, 0.8218], ["N", 0.7226, 0.9503, 0.5903], ["O", 0.9837, 0.889, 0.3402], ["N", 0.1711, 0.7142, 0.3053], ["N", 0.946, 0.1196, 0.1448], ["N", 0.3327, 0.2588, 0.4443], ["O", 0.4836, 0.7848, 0.2765], ["N", 0.4351, 0.3296, 0.1871], ["O", 0.337, 0.7864, 0.4612], ["O", 0.0973, 0.6921, 0.559], ["Sc", 0.0955, 0.0595, 0.2667], ["N", 0.6282, 0.2045, 0.6684], ["Sc", 0.3778, 0.3992, 0.0271], ["Sc", 0.7462, 0.5836, 0.4034], ["Sc", 0.6106, 0.3435, 0.2028], ["O", 0.4105, 0.6856, 0.8294], ["Sc", 0.0686, 0.289, 0.1124], ["Sc", 0.5706, 0.0555, 0.0642], ["O", 0.4848, 0.0262, 0.4454], ["O", 0.7949, 0.2594, 0.8868], ["O", 0.9074, 0.3453, 0.2265], ["O", 0.8883, 0.1177, 0.7193], ["O", 0.5919, 0.2647, 0.3738], ["O", 0.1894, 0.6774, 0.8074], ["O", 0.4723, 0.4536, 0.8859], ["Er", 0.4657, 0.2238, 0.7758], ["Er", 0.2792, 0.7519, 0.9537], ["O", 0.1285, 0.6838, 0.0573], ["N", 0.1997, 0.2001, 0.1919], ["Sc", 0.2111, 0.3034, 0.8506], ["N", 0.6298, 0.5144, 0.5464], ["Er", 0.6611, 0.6758, 0.6478], ["O", 0.1315, 0.4547, 0.4704], ["Er", 0.3111, 0.8597, 0.2755], ["Er", 0.5373, 0.8391, 0.4457], ["Sc", 0.2182, 0.3316, 0.5782], ["Er", 0.0531, 0.5697, 0.929], ["N", 0.6804, 0.1628, 0.1547], ["O", 0.9747, 0.3859, 0.9664], ["O", 0.4178, 0.0267, 0.1635], ["O", 0.8616, 0.4113, 0.7177], ["Er", 0.7573, 0.7956, 0.9784], ["Sc", 0.866, 0.1939, 0.3234], ["O", 0.1031, 0.3993, 0.7304], ["Sc", 0.5273, 0.6125, 0.9387], ["Sc", 0.3301, 0.5233, 0.7806], ["O", 0.2173, 0.9843, 0.3833]]}, "run_times": ["r²SCAN and HSE06 on the channel's crystal in our DFT code (8 atoms): 46 s on 16 vCPUs (Intel Xeon).", "melt, quench and vibrations of the glass with PET-MAD, 6 runs (106 atoms): 970 to 2,035 s each on 4 vCPUs (Intel Xeon).", "r²SCAN relaxation of the glass in our DFT code, 6 runs (106 atoms): 357 to 1,225 s each on 16 vCPUs (AMD EPYC, Intel Xeon).", "levels of the glass in our DFT code, once with HSE06 and twice with dielectric-dependent PBE0, 6 runs (106 atoms): 338 to 876 s each on 16 vCPUs (AMD EPYC, Intel Xeon).", "melt and quench of the insulator on the channel with PET-MAD, 10 runs (232 atoms): 722 to 2,014 s each on 16 vCPUs (AMD EPYC, Intel Xeon).", "r²SCAN relaxation of the stack in our DFT code, 10 runs (232 atoms): 380 to 943 s each on 16 vCPUs (AMD EPYC, Intel Xeon)."]}